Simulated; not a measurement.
{"step": "SiH3OC(CF3)(CHC(CF3)(O))* → SiH2OC(CF3)(CHC(CF3)(O))* + H*", "face": "Ir(111)", "about": "Part of a network of reactions for the thermal atomic layer deposition of Ir on itself. The slab was cut from the crystal at rev-vdW-DF2's lattice (a = 3.859 Å), and is 11.1 Å thick, with its lowest 67% of atoms held. In rev-vdW-DF2's tests of this slab with Cl, CO and an adatom, a finer k-mesh than the energies' moved an energy of adsorption by up to 0.02 eV (1.0%), a wider cell (where the site was the same) by 0.05 eV (2.3%), and more held layers by 0.06 eV (2.9%), where the percentages are of those energies' mean size.", "method": "Plane-wave PAW DFT in our DFT code. rev-vdW-DF2 made the structures and vibrations, from starts that learned potentials proposed, and r²SCAN+rVV10, optB88-vdW and RPBE are single points on those structures. optB88-vdW is close kin to rev-vdW-DF2, so their agreement shows little, and RPBE has no dispersion, so it binds large fragments too weakly. A star marks what is adsorbed. Each fragment is alone in its cell on a clean face, where a film that grows is crowded and rough. Energies are electronic, with no zero-point energy unless they say so. The slab is Ir150, with its lowest 100 atoms held, in a cell of 1.61 nm² by 35 Å, with a dipole correction. Its k-mesh is 2×2 shifted for structures and 3×3 shifted for energies, which are extrapolated from a Gaussian smearing of 0.2 eV. Each energy had a search for lower electronic states. rev-vdW-DF2's also tested for a magnet, and the other methods have spin only where it found one. Wavenumbers are with the slab held still, so by the reduced mass the stretch of a bond to one of its atoms is too low, by up to about half where that atom is much the lighter. Reactants and products are each at their lowest found, and apart, from runs that aren't among those timed here. For a metal complex that any cycle doses, a whole silane, H2, O2, O3 and N2O, that is only among the forms in which it lands from the gas. Free molecules and solids were relaxed in rev-vdW-DF2 too, in cells and meshes of their own, and each method has one cutoff for them and the slab. Atoms count as bonded within 1.22 times the sum of their covalent radii plus 0.1 Å, and hollows of different stacking aren't told apart.", "search": "The learned potential PET-MAD began 36 scans and 80 guesses with the bonds half made, and refined the lowest. Another learned potential climbed from 32 copies of the lowest tops. DFT tried 2 of the lowest paths, and a lower one may exist. Moves between sites and conformers are taken to be faster than the step. One calculator jumped between all these structures, which is the likely cause of any warning on its trajectory's energy.", "known_errors": ["Against 15 barriers of small molecules on Ru, Rh, Ir and NiAl, derived from measurements (three are those of functionals that match molecular beams, one of them RPBE), the mean absolute error was 0.41 eV (46% of the mean size) in rev-vdW-DF2, 0.50 (55%) in r²SCAN+rVV10, 0.35 (39%) in optB88-vdW and 0.16 (18%) in RPBE. On average rev-vdW-DF2 put the 7 from the gas 0.56 eV (77%) too low, the 5 splittings on the surface 0.29 eV (31%) too low and the 3 recombinations 0.28 eV (22%) too high. In rev-vdW-DF2, 29 differences between them of over 0.2 eV (0.87 on average) were 58% off, and 86% had the right sign. So rev-vdW-DF2 missed our pass mark (0.2 eV and 25%, with differences under 50% off and 85% right in sign). RPBE met it. Trends between faces are barely tested. No measured case had a halogen, a precursor or a large ligand, or was on Mo or a silicide.", "A random 162 steps were searched again on PET-MAD alone, about three times as hard and from another seed. In rev-vdW-DF2 its top was over 0.1 eV lower (about 14% of a typical barrier) in 24, and that much higher in 11. Only 10 of the lower ones were converged saddles that lead to the products, and those were at most 0.5 eV lower.", "As a test of the program alone, VASP made r²SCAN+rVV10 single points on the same structures for 1099 steps of smaller fragments without spin. Its barriers differed from our DFT code's by a mean 0.004 eV (0.6% of their mean size), and by at most 0.03."], "outcome": "On the lowest proposed path DFT couldn't converge this step's saddle, so the barrier is only an estimate, which may be too high or too low. The top is no stationary point: DFT relaxed it with its reacting coordinates held where PET-MAD's path was highest, and with springs on any other bond within the adsorbate that was about to part. Its distances from the slab were held too, as a first relaxation slid away from that point or was otherwise unsound. ", "reaction_energy_eV": {"rev-vdW-DF2": -3.15, "r²SCAN+rVV10": -3.84, "optB88-vdW": -2.98, "RPBE": -1.05, "range": "2.79 eV, 101% of their mean size (0.86 eV without RPBE)", "signs": "agree"}, "in_rev-vdW-DF2": {"apart": {"SiH3OC(CF3)(CHC(CF3)(O))*": "no bond to the slab", "H*": "H to 1 Ir", "SiH2OC(CF3)(CHC(CF3)(O))*": "O to 1 Ir; C to 1 Ir (×3); Si to 1 Ir"}, "at_the_top": {"bonds_to_the_slab_Å": "none, and the nearest contact is 2.81 Å", "own_bonds_Å": {"O1–C2": 1.22, "C2–C3": 1.46, "C3–C5": 1.35, "C5–O6": 1.32, "O6–Si7": 1.69, "Si7–H8": 1.49, "Si7–H9": 1.49, "Si7–H10": 1.48, "C5–C11": 1.52, "C11–F12": 1.34, "C11–F13": 1.38, "C11–F14": 1.35, "C2–C15": 1.56, "C15–F16": 1.36, "C15–F17": 1.36, "C15–F18": 1.33}, "bader_charge_e": -0.05, "bader_charges_e": {"O1": -1.05, "C2": 1.03, "C3": 0.0, "C5": 0.66, "O6": -1.35, "Si7": 2.8, "C11": 1.74, "F12": -0.64, "F13": -0.64, "F14": -0.63, "C15": 1.75, "F16": -0.62, "F17": -0.62, "F18": -0.63}, "work_function_eV": {"clean": 5.75, "with_it": 5.95}, "largest_move_of_a_slab_atom_Å": 0.01, "wavenumbers_cm-1": "39i 4 11 16 17 21 26 38 39 54 88 113 119 141 197 223 234 296 301 324 387 411 484 500 521 541 626 671 679 688 706 715 750 787 838 915 921 932 938 1009 1047 1067 1112 1147 1155 1228 1282 1405 1615 1718 2157 2191 2227 3127", "structure_Å": "O1 0.00 0.00 7.60; C2 0.92 -0.73 7.30; C3 1.15 -1.36 6.00; H4 2.09 -1.89 5.83; C5 0.26 -1.28 5.00; O6 -0.95 -0.75 5.07; Si7 -1.55 0.78 4.66; H8 -2.14 0.69 3.29; H9 -0.42 1.74 4.69; H10 -2.59 1.08 5.67; C11 0.57 -1.79 3.60; F12 1.74 -2.44 3.49; F13 0.64 -0.69 2.79; F14 -0.41 -2.59 3.14; C15 2.02 -1.05 8.36; F16 3.20 -0.49 8.00; F17 2.22 -2.40 8.44; F18 1.69 -0.59 9.57"}}, "notes": ["SiH3OC(CF3)(CHC(CF3)(O))* is taken as it lands from the gas, with no full bond from its Si to the slab. A form with one may be much lower, and may be the one in which it lands on another face.", "Whatever has over nine atoms other than H is in a wider cell than the rest. Each energy is taken against its own cell's clean slab.", "In RPBE the reactant lies above the free molecule at this structure, so that method's rates here mean little."], "doubts": ["Some of these results are doubtful; see the notes after them."], "notes_on_the_results": {"doubts": ["SiH2OC(CF3)(CHC(CF3)(O))* has a pose 0.88 eV lower in rev-vdW-DF2 that counts as broken, though its Si–H distance is only 2.17 Å, so its energy depends on where a bond is taken to end.", "On PET-MAD the molecule broke as it landed in 94 of 112 tries, so it probably also has a faster way to split than this one."]}, "run_times": ["a search for a fragment's poses with the learned potential PET-MAD (168 atoms): 2,885 s on 16 vCPUs (AMD EPYC).", "a search for a step's saddles with the learned potential PET-MAD (168 atoms): 5,515 s on 16 vCPUs (Intel Xeon).", "rev-vdW-DF2 search for a saddle and its ends in our DFT code, with the learned potential PET-MAD choosing the steps (168 atoms): 4,595 s on 16 vCPUs (Intel Xeon).", "rev-vdW-DF2 relaxation of a slab in our DFT code (150 atoms): 177 s on 16 vCPUs (AMD EPYC).", "a run of our DFT code that needed more memory, 2 runs (150 to 168 atoms): 597 to 616 s each on 16 vCPUs (Intel Xeon).", "rev-vdW-DF2 single point on a slab in our DFT code, with a search for lower electronic states (150 atoms): 1,203 s on 32 vCPUs (Intel Xeon).", "r²SCAN+rVV10 single point on a slab in our DFT code, with a search for lower electronic states, 2 runs (150 to 168 atoms): 1,301 to 2,498 s each on 16 vCPUs (Intel Xeon).", "optB88-vdW single point on a slab in our DFT code, with a search for lower electronic states, 2 runs (150 to 168 atoms): 264 to 418 s each on 16 vCPUs (AMD EPYC, Intel Xeon).", "RPBE single point on a slab in our DFT code, with a search for lower electronic states, 2 runs (150 to 168 atoms): 286 to 554 s each on 16 vCPUs (Intel Xeon).", "rev-vdW-DF2 single point on a slab in our DFT code, with a search for lower electronic states (150 atoms): 132 s on 16 vCPUs (AMD EPYC).", "searches for saddles and their ends with a learned potential, and not DFT (168 atoms): 27 s on one shared H100.", "rev-vdW-DF2 relaxation of a held top in our DFT code, with the learned potential PET-MAD choosing the steps (168 atoms): 572 s on 16 vCPUs (Intel Xeon).", "a run of our DFT code that needed more memory (168 atoms): 1,047 s on 32 vCPUs (AMD EPYC).", "rev-vdW-DF2 single point on a slab in our DFT code, with a search for lower electronic states (168 atoms): 1,132 s on 60 vCPUs (AMD EPYC).", "rev-vdW-DF2 force constants of an adsorbate by finite differences in our DFT code, 3 runs (168 atoms): 2,677 to 4,991 s each on 16 vCPUs (AMD EPYC, Intel Xeon)."]}